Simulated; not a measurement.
{"film": "amorphous In–Ga–Zn oxide (In:Ga:Zn = 2:3:1)", "defect": "one H in an oxygen vacancy", "method": "Plane-wave PAW DFT in VASP 6.6.1, with the potentials In_d, Ga_d_GW, Zn, O and H, at 450 eV, in a periodic amorphous cell of about 72 metal atoms, made self-consistent at the one k-point (¼, ¼, ¼). Each run begins with a rough one in PBEsol, which in a charged cell gives a BRMIX warning, as it starts from neutral atoms. Every run is a single point at a structure that r²SCAN relaxed in our DFT code, in a cell that a learned potential had quenched. A defect's structure is a minimum from a search about one site. It needn't be the lowest there, nor its charge the stable one. The cell has one defect for about 100 O, and a uniform background cancels any charge. Its O are matched to the perfect film's by the least movement, which also names any vacant site, and a distance from the defect is from the nearest of that site and its H. r²SCAN and LAK are meta-GGAs, and HSE06 is a screened hybrid. A shift is a core electron's binding energy, as XPS sees it, less its element's mean in the perfect cell. An initial-state shift has no hole, and is that of the depth of r²SCAN's 1s level, for the metals too. A shift with the hole comes from the cost in total energy of taking an electron from one atom's O 1s, In 3d, Ga 2p or Zn 2p shell and out of the cell, while the valence electrons relax, without spin, and the atoms and the other core electrons are held. That cost less the 1s level's depth is set against its mean over eight O, or two atoms of that metal, drawn at random from the perfect cell, and the difference is added to the initial-state shift. A defect's cell is aligned with the perfect one on the levels of the half of the atoms that lie furthest from the defect. The atoms described are any hydroxyl's O, the nearest metal to any H on metal and, where electrons are trapped, the nearby metal or pair of metals whose spheres gain most s electrons in r²SCAN. Beside an H, those must also match the metals that hold the electrons in our DFT code. If that leaves no O or no metal, the most changed one is added, which is that within 4 Å whose 1s level the defect moves most, up or down. In, Ga and Zn count as bonded to O within 2.65, 2.35 and 2.5 Å, and to H within 2.45, 2.2 and 2.25, and H to O within 1.3.", "film's_making": "The film is modelled by 8 cubic, periodic and stoichiometric cells of 174 atoms, with no surface and no hydrogen of their own. A learned potential cooled each from a melt, at 10 K/ps from 1,900 to 700 K, at no pressure. r²SCAN relaxed the cells to zero pressure, though a cube keeps a shear stress of about 1 GPa, and aged them: it put a vacancy (neutral, and +2) or a proton at each O, or a hydride beside each metal atom, relaxed, undid that and relaxed again, and kept any form that was over 0.04 eV lower with no O–O or metal–metal bond. A wider search can still find lower ones. A sputtered or ALD film isn't made so, and its structure may differ.", "known_errors": "An initial-state shift can have the wrong sign beside a defect: in our first 450 or so defects, r²SCAN's hole added 0.4 to 1.0 eV at a hydroxyl, and took 0.3 to 1.0 eV from a metal with trapped electrons, 0.2 ± 0.1 from a hydride's metal and 0.1 ± 0.2 from an O beside a vacancy. Beside a charged defect that was alone, with no free carriers, the shifts would be roughly 0.2 eV higher for each positive charge and lower for each negative one, which can be 100% of them, and that isn't added. The few drawn atoms leave the zero of the shifts with a hole unsure by about 0.04 eV, or 8% of a shift of 0.5 eV. In five defects' cells, a cutoff of 600 eV or four k-points moved r²SCAN's shifts by at most 0.01 eV, or 2% of their mean size. Between gases, such shifts were within about 5% of those of PySCF with all electrons, though each metal had only two or three gases. No larger cell was tried, and no second code has repeated a film.", "lab_check": "Against hydroxyls' measured O 1s shifts in eight crystalline hydroxides and oxyhydroxides, r²SCAN's were 14% (0.16 eV) off on average, mostly too small, which passes our bar of 25%. LAK's and HSE06's were 12% off. In amorphous InGaZnO₄, ZnGa₂O₄ and ZnAl₂O₄, seven separations of O 1s from a metal's line, less the same in that metal's own oxide, were 92% (0.23 eV) off in r²SCAN, which misses that bar, though the sources themselves scatter by 0.1 to 0.3 eV. The shifts of metal–metal bonds in GaSe and InSe had the right sign and were 33% too small, but are too few for a test. No shift at a vacancy or a hydride was checked.", "series": "XPS shifts: single H atoms in oxygen vacancies in amorphous In–Ga–Zn oxide (In:Ga:Zn = 2:3:1)", "cell": {"name": "cell 8, site 117", "atoms_with_no_defect": "In24 Ga36 Zn12 O102", "side_Å": 12.92, "film's_density_g/cm³": 5.81}, "charge": "−1", "hydrogen_is": "H on metal", "metals_about_the_vacant_site_in_the_perfect_film": "In2Ga2", "atoms_within_4_Å_of_the_defect_or_described_below,_by_their_numbers_in_this_cell,_xyz_in_Å": "the vacant site: -0.02 0.60 -2.84; H 173: 0.00 0.00 0.00; Zn 69: -0.49 -0.05 -3.32; Ga 36: -1.01 1.14 0.61; In 14: 1.81 -0.04 1.00; In 23: -1.60 2.11 -2.56; O 92: 1.15 0.50 -4.89; O 116: 0.06 -1.74 -2.50; In 18: 1.26 2.37 -3.82; O 161: 1.48 -1.86 -0.29; Ga 57: 1.72 -1.17 -1.97; O 80: -1.78 -0.05 2.00; O 96: 0.07 1.90 1.91; O 79: -0.84 2.53 -0.67; O 141: 2.51 0.45 -1.63; In 6: -0.42 -2.78 -0.51; O 117: -1.40 -1.20 -4.59; O 138: -2.80 1.03 -0.03; O 155: 2.20 2.03 0.61; O 171: 0.96 -1.23 2.63; O 144: -0.55 3.49 -3.79; Ga 29: -0.86 -1.47 2.66; O 105: -3.27 0.50 -3.00; O 72: -2.36 -2.19 -1.03; O 114: 1.96 3.25 -2.06; Zn 62: -0.31 -0.16 -6.18; O 159: -1.02 -2.96 1.56; Ga 46: -3.07 0.06 -4.85; Ga 30: -0.69 -2.86 -4.06; In 12: 0.56 3.79 0.02; O 121: 3.61 -1.11 1.02; O 115: 3.09 -1.78 -3.01; Ga 35: 3.07 2.22 -0.99; In 11: -3.72 -0.54 -1.13; Ga 53: 2.89 0.16 -5.47", "about_this_form": ["A wider search in r²SCAN has since found a lower form at this site and charge.", "Its H is bonded as at charge +1, and metals nearby trap the two further electrons. Except in Ga-rich films with no In, such forms nearly always lie over their site's form at +1 in HSE06, even with the Fermi level at the conduction edge."], "atoms": [{"line": "O 1s of atom 92", "is": "the most changed O within 4 Å", "neighbours_(and_how_many_O_each_metal_has)": "Ga at 1.87 Å (4 O), Zn at 2.06 Å (5 O), In at 2.15 Å (4 O), Zn at 2.34 Å (3 O)", "from_the_defect_Å": 2.36, "in_the_perfect_film": "Ga at 1.82 Å (4 O), Zn at 1.94 Å (4 O), In at 2.08 Å (5 O)", "moved_from_there_Å": 0.44, "initial-state_shift_in_r²SCAN_eV": 0.5, "of_which_the_change_from_the_perfect_film_eV": 0.84, "shift_with_the_hole_eV": {"r²SCAN": 0.07, "LAK": 0.05, "HSE06": 0.07}}, {"line": "Ga 2p of atom 36", "is": "the nearest metal to an H on metal", "neighbours": "O at 1.86, 1.90, 1.91 and 1.99 Å; H at 1.63 Å; nearest metal Ga at 3.00 Å", "from_the_defect_Å": 1.63, "in_the_perfect_film": "O at 1.86, 1.91, 1.92, 1.95 and 1.95 Å; nearest metal In at 3.02 Å", "moved_from_there_Å": 0.28, "initial-state_shift_in_r²SCAN_eV": -0.17, "of_which_the_change_from_the_perfect_film_eV": 0.02, "shift_with_the_hole_eV": {"r²SCAN": -0.33, "LAK": -0.35, "HSE06": -0.37}}, {"line": "Zn 2p of atom 69", "is": "a metal with a share of the trapped electrons", "neighbours": "O at 1.95, 1.96 and 2.34 Å; nearest metal In at 2.53 Å", "from_the_defect_Å": 0.93, "in_the_perfect_film": "O at 1.92, 2.03, 2.03, 2.06 and 2.27 Å; nearest metal Ga at 2.71 Å", "moved_from_there_Å": 1.3, "s_electrons_gained_in_r²SCAN": 0.14, "initial-state_shift_in_r²SCAN_eV": 1.09, "of_which_the_change_from_the_perfect_film_eV": 0.94, "shift_with_the_hole_eV": {"r²SCAN": 0.32, "LAK": 0.27, "HSE06": 0.26}}, {"line": "In 3d of atom 23", "is": "a metal with a share of the trapped electrons", "neighbours": "O at 2.08, 2.12, 2.12 and 2.36 Å; nearest metal Zn at 2.53 Å", "from_the_defect_Å": 2.2, "in_the_perfect_film": "O at 2.04, 2.08, 2.13, 2.19, 2.25 and 2.44 Å; nearest metal Zn at 3.01 Å", "moved_from_there_Å": 0.11, "s_electrons_gained_in_r²SCAN": 0.12, "initial-state_shift_in_r²SCAN_eV": -0.08, "of_which_the_change_from_the_perfect_film_eV": 0.06, "shift_with_the_hole_eV": {"r²SCAN": -0.52, "LAK": -0.52, "HSE06": -0.58}}], "other_atoms_within_4_Å": {"columns": "the atom (and its neighbours), its distance from the defect in Å, its initial-state shift in r²SCAN, and the change in that from the perfect film, in eV", "rows": ["In 14 (5 O and 1 H, was 7 O) 2.06 0.20 0.29", "O 116 (InGa2Zn) 2.37 0.27 0.31", "In 18 (4 O, was 5 O) 2.39 0.24 0.41", "O 161 (In3Ga, was In2Ga2) 2.39 -0.01 -0.22", "Ga 57 (4 O, was 5 O) 2.63 0.09 -0.03", "O 80 (Ga3) 2.68 0.10 -0.05", "O 96 (Ga2, was In2Ga2) 2.70 -0.69 -0.11", "O 79 (In2Ga) 2.75 -0.43 0.10", "O 141 (InGa2, was In2Ga2) 2.80 -0.14 -0.12", "In 6 (5 O, was 6 O) 2.86 0.24 0.25", "O 117 (Ga2Zn2, was GaZn2) 2.87 -0.27 0.17", "O 138 (In2Ga2, was In3Ga) 2.98 0.05 -0.22", "O 155 (In2Ga2) 3.05 0.02 -0.09", "O 171 (In2GaZn) 3.06 0.31 0.41", "O 144 (In2Ga) 3.09 -0.40 -0.23", "Ga 29 (4 O, was 5 O) 3.16 0.22 0.19", "O 105 (In2GaZn) 3.25 0.07 -0.57", "O 72 (In3, was In3Zn) 3.38 -0.19 -0.68", "O 114 (In2GaZn, was InGaZn) 3.40 -0.07 0.00", "Zn 62 (5 O, was 4 O) 3.43 -0.14 0.40", "O 159 (InGa2) 3.50 0.27 0.26", "Ga 46 (5 O, was 4 O) 3.69 -0.07 -0.20", "Ga 30 (5 O, was 4 O) 3.73 0.04 0.24", "In 12 (6 O) 3.84 -0.14 0.04", "O 121 (In3) 3.91 -0.71 -0.17", "O 115 (InGa2) 3.92 0.37 0.38", "Ga 35 (5 O) 3.92 -0.12 -0.09", "In 11 (6 O) 3.92 0.14 -0.36", "Ga 53 (4 O) 3.94 0.39 0.34"]}, "initial-state_shifts_in_r²SCAN_of_the_cell's_101_O": {"mean_change_from_the_perfect_film_of_the_18_within_4_Å_eV": 0.0, "greatest_eV": {"here": 0.83, "at_the_same_sites_in_the_perfect_film": 0.98}, "number_over_+0.8_eV": {"here": 2, "at_the_same_sites_in_the_perfect_film": 3}}, "rough_addition_to_the_shifts_beside_the_defect_if_it_were_alone,_with_no_background_or_free_carriers,_as_a_point_charge_in_the_film's_calculated_static_permittivity_eV": -0.2, "mean_seconds_for_one_hole_on_16_vCPUs,_with_the_last_two_starting_from_r²SCAN's_orbitals": {"the start in PBEsol": 336, "r²SCAN": 538, "LAK": 699, "HSE06": 3074}, "run_times": ["r²SCAN ground state, with core levels and field gradients, in VASP, 2 runs (174 atoms): 685 to 723 s each on 16 vCPUs (AMD EPYC, Intel Xeon).", "single points with a core hole in r²SCAN, then LAK, then HSE06, in VASP, 4 runs (174 atoms): 3,245 to 6,724 s each on 16 vCPUs (AMD EPYC, Intel Xeon).", "LAK ground state, with core levels and field gradients, in VASP (174 atoms): 799 s on 16 vCPUs (AMD EPYC).", "HSE06 ground state, with core levels and field gradients, in VASP (174 atoms): 3,710 s on 16 vCPUs (AMD EPYC)."]}